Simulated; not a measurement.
{"formula": "PaHTeSe", "space_group": "R3m", "property": "spin–orbit splittings at the band edges", "method": {"name": "r²SCAN with spin–orbit coupling", "program": "dft", "known_error": "In our tests on 11 semiconductors with no atom heavier than tellurium, r²SCAN's split-off energies were typically 5% under the measured ones (in Carrier and Wei, arXiv:cond-mat/0403409), while its gaps are usually too narrow, and its spin splittings have had only one test against measurement (Sakano et al., arXiv:1205.3005)."}, "notes": ["The bands, and so the gap, were made self-consistent with spin–orbit coupling, with no atom moved.", "Coordinates of k are in the reciprocal axes of the conventional cell.", "The remaining notes are on the crystal's structure and ground state.", "Few compounds of Pa have been made, so a missing competing phase is likelier than usual.", "Without spin–orbit coupling, a narrow gap in r²SCAN+rVV10 of a compound of Sb, Te, Hg or Tl can be too wide as well as too narrow.", "With spin–orbit coupling a gap in r²SCAN+rVV10 is usually too narrow, so it needn't be nearer the real one than the gap without."], "values": {"r²SCAN_gap_without_the_coupling_eV": 1.09, "r²SCAN_gap_with_the_coupling_eV": 0.83, "valence_top_at": "near k = (0.09, 0.09, 0)", "conduction_bottom_at": "near k = (0.33, 0.35, 0.5)", "valence_spin_splitting_meV": 210, "conduction_spin_splitting_meV": 94}, "structure": {"cell": {"a": 3.942, "c": 20.938}, "sites": [["Pa", "3a", 0, 0, 0], ["H", "3a", 0, 0, 0.3371], ["Te", "3a", 0, 0, 0.7646], ["Se", "3a", 0, 0, 0.5846]], "relaxed_in": "r²SCAN+rVV10", "starting_structure": "a calculated one from the Alexandria database"}, "ground_state": {"method": "r²SCAN+rVV10", "program": "dft", "energy_above_hull_meV_per_atom": 0, "magnetic_order": "none"}, "notes_on_the_results": {"notes": ["Without the coupling, neither edge is a threefold level that lies clear of the other bands, so no split-off energy is given.", "Spins at the valence edge: the band's two branches lie 208 meV apart. The edge is a valley away from the k-points at which time reversal makes them meet, so it has no linear coefficient. Of such points the band comes nearest to the edge at Γ, 239 meV lower, near which its branches part by 2αk, with α of 0.88 eV Å across [0 0 1] and next to nothing along it.", "Spins at the conduction edge: the band's two branches lie 94 meV apart. The edge is a valley away from the k-points at which time reversal makes them meet, so it has no linear coefficient. Of such points the band comes nearest to the edge at the zone-boundary point k = (0, 0.5, 1), 129 meV higher, near which its branches part by 2αk, with α of 0.16 eV Å along [1 0 0] and next to nothing across it."]}, "run_times": {"this_property": ["r²SCAN single point, 2 runs (4 atoms): 8 s (108 k-points) and 10 s (400 k-points) on 4 vCPUs.", "r²SCAN single point with band energies, 4 runs (4 atoms, 108 k-points): from 5 s (bands at 19 k-points) to 15 s (bands at 51 k-points) on 4 vCPUs, summing to 35 s.", "r²SCAN+SOC single point with band energies (4 atoms, 108 k-points, with a search for the band edges over many further k-points): 9 s on 16 vCPUs (AMD EPYC).", "Together these used 5.9 vCPU-minutes."]}}